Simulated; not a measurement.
{"formula": "BiCoS", "space_group": "P2_13", "property": "spin–orbit splittings at the band edges", "method": {"name": "r²SCAN with spin–orbit coupling", "program": "dft", "known_error": "In our tests on 11 semiconductors with no atom heavier than tellurium, r²SCAN's split-off energies were typically 5% under the measured ones (in Carrier and Wei, arXiv:cond-mat/0403409), while its gaps are usually too narrow, and its spin splittings have had only one test against measurement (Sakano et al., arXiv:1205.3005)."}, "notes": ["The bands, and so the gap, were made self-consistent with spin–orbit coupling, with no atom moved.", "Coordinates of k are in the reciprocal axes of the conventional cell.", "The remaining notes are on the crystal's structure and ground state.", "Without spin–orbit coupling, the gap in r²SCAN of a compound of Pb, Bi or Po can be far wider than the real one, as it is in PbTe and Bi₂Te₃.", "With spin–orbit coupling a gap in r²SCAN is usually too narrow, so it needn't be nearer the real one than the gap without."], "caution": "The crystal's structure or ground state is in some doubt; see the notes after the results.", "values": {"r²SCAN_gap_without_the_coupling_eV": 0.44, "r²SCAN_gap_with_the_coupling_eV": 0.32, "valence_top_at": "near k = (0.33, 0, 0.29)", "conduction_bottom_at": "near k = (0.08, 0.08, 0)", "valence_spin_splitting_meV": 180, "conduction_spin_splitting_meV": 22}, "structure": {"cell": {"a": 5.957}, "sites": [["Bi", "4a", 0.3659, 0.3659, 0.3659], ["Co", "4a", 0.0267, 0.0267, 0.0267], ["S", "4a", 0.6227, 0.6227, 0.6227]], "relaxed_in": "r²SCAN", "starting_structure": "a calculated one from the Alexandria database"}, "ground_state": {"method": "r²SCAN", "program": "dft", "energy_above_hull_meV_per_atom": 157, "magnetic_order": "none"}, "notes_on_the_results": {"notes": ["Without the coupling, neither edge is a threefold level that lies clear of the other bands, so no split-off energy is given.", "Spins at the valence edge: the band's two branches lie 177 meV apart. The edge is a valley away from the k-points at which time reversal makes them meet, so it has no linear coefficient. Of such points the band comes nearest to the edge at X, 378 meV lower, near which its branches part by 2αk, with α of 0.15 eV Å along [1 0 0] and next to nothing across it.", "Spins at the conduction edge: the band's two branches lie 22 meV apart. The edge lies 0.124 Å⁻¹ from Γ, where time reversal makes them meet, and 41 meV lower than the band there. That is more than the splitting, so the edge has been moved by something else, and no linear coefficient describes it.", "The remaining notes are on the crystal's structure and ground state.", "Another structure of this formula, one built by analogy with a form of CoSbS, in space group Pbca, lies 16 meV per atom below the crystal."]}, "run_times": {"this_property": ["r²SCAN+SOC single point with band energies (12 atoms, 5×5×5 k-mesh, with a search for the band edges over many further k-points): 27 s on 16 vCPUs (AMD EPYC)."]}}